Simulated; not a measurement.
{"formula": "SnGe4Se5", "space_group": "C2/m", "property": "band gap", "method": {"name": "HSE06, without phonons or spin–orbit coupling, but for the values that name the coupling", "program": "dft", "known_error": "In our tests HSE06 closed several narrow gaps, of up to 0.3 eV, and an optical one of 0.75 eV. A zero can also be false where the real crystal has a lower symmetry."}, "notes": ["The calculation keeps the crystal's symmetry, so it could miss a gap that needs orbitals or charges to order, or atoms to pair."], "caution": "The crystal's structure or ground state is in some doubt; see the notes after the results.", "structure": {"cell": {"a": 13.42, "b": 4.027, "c": 9.9, "beta": 119.53}, "sites": [["Sn", "2a", 0, 0, 0], ["Ge", "4i", 0.1963, 0, 0.7964], ["Ge", "4i", 0.3955, 0, 0.5913], ["Se", "2c", 0, 0, 0.5], ["Se", "4i", 0.2036, 0, 0.3107], ["Se", "4i", 0.3919, 0, 0.1032]], "relaxed_in": "r²SCAN", "starting_structure": "a calculated one from the Alexandria database"}, "values": {"band_gap_eV": 0.0, "band_gap_with_spin_orbit_eV": 0.0}, "ground_state": {"method": "r²SCAN", "program": "dft", "energy_above_hull_meV_per_atom": 99, "band_gap_eV": 0.0, "band_gap_with_spin_orbit_eV": 0.0, "magnetic_order": "none"}, "notes_on_the_results": {"notes": ["The bands touch, cross or nearly do, so any gap is under 0.05 eV.", "The band edges aren't followed once the gap has closed, so how far the bands overlap or have crossed is unknown.", "When HSE06 is made self-consistent with spin–orbit coupling, any gap is still under 0.05 eV.", "The remaining notes are on the crystal's structure and ground state.", "The ground state's bands, in r²SCAN, touch or overlap only slightly, and that functional can close a real gap."]}, "run_times": {"this_property": ["HSE06 single point with band energies (10 atoms, 81 k-points, bands at 6 k-points): 50 s on 16 vCPUs (AMD EPYC).", "HSE06+SOC single point with band energies (10 atoms, 81 k-points, bands at 4 k-points): 3.4 min on 32 vCPUs (AMD EPYC).", "Together these used 2.0 vCPU-hours."]}}